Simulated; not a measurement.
{"formula": "Sr7GeN6", "space_group": "Pbcn", "property": "point defect", "of": {"defect": "Cr on Ge's site"}, "method": {"name": "HSE06 supercell at one k-point, with the atoms held where r²SCAN left them after a search in PBEsol, and corrected for its size", "program": "VASP 6.6.1, with our DFT code for the band gap and the permittivities, and pydefect 0.10.1 for the correction", "known_error": "Twelve levels of V to Ni in five semiconductors, none an oxide or halide, lay 0.2 eV too near the valence band on average and up to 0.75."}, "notes": ["Charges from +2 to 0 were calculated, in a supercell of 112 atoms whose images lie 13.1 Å apart. There, at one mean-value k-point, away from Γ, VASP relaxed 14 defect structures with PBEsol, and then, with r²SCAN, the best at each charge that the defect held. A relaxation stops, often at its first step in the second functional, once it is predicted to gain under 4 meV more in the first or 8 meV in the second, and that gain is counted. One that runs out of steps may have up to 50 meV left. The size correction (after Kumagai and Oba) uses a static permittivity of 17 to 20 by axis.", "VASP then ran HSE06 on four of the defect's structures and on the perfect cell, with the atoms held. Those are the states that were stable in r²SCAN or might become so, with any other spin that lay lowest in PBEsol but that neither of the two could hold, and the hybrid hasn't tested any other charge. The valence-band top is the perfect cell's highest level, moved by r²SCAN's step from its k-point to the true top, and the gap of 2.2 eV is HSE06's by our DFT code.", "Only the nearest neighbours are listed, so longer bonds may be left out.", "The remaining notes are on the crystal's structure and ground state.", "The gap in r²SCAN is typically 20 to 30% too narrow, by our tests."], "caution": "Some of these results are doubtful; see the notes after them.", "structure": {"cell": {"a": 11.555, "b": 6.565, "c": 13.832}, "sites": [["Sr", "4c", 0, 0.0624, 0.25], ["Sr", "8d", 0.0383, 0.2367, 0.5211], ["Sr", "8d", 0.205, 0.3914, 0.1228], ["Sr", "8d", 0.2253, 0.3555, 0.8741], ["Ge", "4c", 0, 0.5725, 0.25], ["N", "8d", 0.0448, 0.4043, 0.3559], ["N", "8d", 0.1264, 0.2572, 0.7091], ["N", "8d", 0.1661, 0.0945, 0.9975]], "relaxed_in": "r²SCAN", "starting_structure": "a measured one from the Crystallography Open Database"}, "values": {"host_band_gap_eV": 2.15, "stable_charges": [2, 1, 0], "further_charges_may_be_stable": true, "transition_levels": [{"charges": "+2/+1", "above_valence_band_eV": 1.41, "below_conduction_band_eV": 0.75}, {"charges": "+1/0", "above_valence_band_eV": null, "below_conduction_band_eV": null}]}, "ground_state": {"method": "r²SCAN", "program": "our DFT code", "energy_above_hull_meV_per_atom": 0, "magnetic_order": "none"}, "notes_on_the_results": {"notes": ["A carrier that is widely spread in r²SCAN isn't shown to be localised in the hybrid. In so small a cell its exchange with itself and the size correction then make its level too deep, so that isn't settled.", "As the Fermi level rises through the gap, the defect's charge goes from +2 to +1, then 0. (+2/+1) lies 1.41 eV above the valence-band top and 0.75 eV below the conduction-band bottom. (+1/0) isn't settled, and came out 1.84 eV above the valence-band top and 0.31 eV below the conduction-band bottom. No negative state was found to be stable in the gap.", "Counting from the valence-band top, the study from r²SCAN's energies, in the same gap, has (+2/+1) at 1.37 eV; (+1/0) not settled. That study's energy at a charge of +1 isn't plain r²SCAN's, whose self-interaction tends to spread a carrier. The trapped electron's energy is taken from its orbital, as calculated in the same structure without that carrier.", "At a charge of +2, it has 4 N at 1.76 Å, where Ge had 4 N at 1.92 Å. At a charge of +1, with one unpaired electron and 81% of the atoms' spin on one Cr, it has 4 N at 1.78 to 1.81 Å, where Ge had 4 N at 1.92 Å. At a charge of 0, with two unpaired electrons and 86% of the atoms' spin on one Cr, it has 4 N at 1.86 Å, where Ge had 4 N at 1.92 Å.", "With self-interaction taken out, the study in r²SCAN traps an electron 0.78 eV from the conduction-band bottom, at a charge of +1. Methods can differ by half an eV or more on such a carrier, even on one structure.", "Where Cr has a partly filled d or f shell, its levels are less sure, since its structures and spins come from semilocal functionals, and a hybrid too can misplace such a shell. No run was made at a negative charge, since the search stops where PBEsol shows no level of the defect's own for more electrons, so such a state isn't ruled out."]}, "run_times": {"this_property": ["Our DFT code, r²SCAN single point (56 atoms, 8 k-points): 30 s on 4 vCPUs (AMD EPYC).", "Our DFT code, HSE06 single point with band energies (56 atoms, 6 k-points, bands at 1 k-point): 3.9 min on 32 vCPUs (AMD EPYC).", "Our DFT code, r²SCAN single point with band energies (56 atoms, 45 k-points, bands at 4 k-points): 21 s on 16 vCPUs (AMD EPYC).", "Our DFT code, r²SCAN DFPT Γ-point phonons, permittivity and Born charges with their ground state (56 atoms, 16 k-points, further k-points of its own for the field's response): 6.5 min on 16 vCPUs (AMD EPYC).", "pydefect, finite-size charge corrections, 18 runs: 2 to 5 s each on 4 vCPUs (AMD EPYC), summing to 48 s.", "Its runs, timed or not, include those on the perfect crystal, and the semilocal search for the defect's structures."]}}